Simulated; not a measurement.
{"formula": "NaTl3Mn2Br9", "space_group": "P-3m1", "property": "plasma frequency and Fermi velocity", "method": {"name": "r²SCAN+U+rVV10 (U = 1.7 eV on Mn)", "program": "The DFT code and BoltzTraP2 26.3.1", "known_error": "In our tests on 28 metals, its plasma frequencies missed the measured ones by 13% in the median and were mostly too high, most of all in the magnets Fe and FeSn, at 1.7 and 2.6 times the measured."}, "notes": ["BoltzTraP2 interpolated the bands from 156 irreducible k-points. The sums over the Fermi surface are at 300 K, without spin–orbit coupling. The plasma frequency is Drude's, unscreened. All electrons are taken to have one mean free path λ, which isn't calculated. Correlations that make electrons heavier are left out.", "These figures depend on the U, and this method can leave a real Mott insulator metallic.", "These are the figures of the magnetic order that is given, and can change much with that order.", "The remaining notes are on the crystal's structure and ground state.", "r²SCAN+U+rVV10 can choose the wrong magnetic order, or give one to a crystal that really has none."], "caution": "The crystal's structure or ground state is in some doubt; see the notes after the results.", "structure": {"cell": {"a": 7.455, "c": 9.208}, "sites": [["Na", "1a", 0, 0, 0], ["Tl", "1b", 0, 0, 0.5], ["Tl", "2d", "1/3", "2/3", 0.1372], ["Mn", "2d", "1/3", "2/3", 0.6654], ["Br", "3f", 0.5, 0, 0.5], ["Br", "6i", 0.1711, 0.8289, 0.8218]], "relaxed_in": "r²SCAN+U+rVV10 (U = 1.7 eV on Mn)", "starting_structure": "a calculated one from the Alexandria database"}, "values": {"plasma_frequency_eV": 0.88, "rms_fermi_velocity_1e5_m_per_s": 2.83, "resistivity_times_mean_free_path_1e-16_ohm_m2": 183, "lowest_plasma_frequency_eV": 0.59, "highest_plasma_frequency_eV": 1.0, "resistivity_times_mean_free_path_along_best_axis_1e-16_ohm_m2": 147, "resistivity_times_mean_free_path_along_worst_axis_1e-16_ohm_m2": 358, "spin_polarisation_of_current_percent": 100}, "ground_state": {"method": "r²SCAN+U+rVV10", "program": "dft", "energy_above_hull_meV_per_atom": 79, "magnetic_order": "ferromagnetic"}, "notes_on_the_results": {"notes": ["The plasma frequency is 1.00 eV in the ab plane and 0.59 along c, with a root mean square of 0.88.", "The resistivity times λ is 147 × 10⁻¹⁶ Ω m² in the ab plane and 358 along c, with a harmonic mean of 183.", "The mean plasma frequency is 0.88 eV for the majority spin and 0.00 eV for the minority spin, which add in squares. In these sums the two spins have 0.11 and 0.00 states per eV and atom. With one relaxation time, the current's spin polarisation is 100%, in favour of the majority spin.", "The remaining notes are on the crystal's structure and ground state.", "The crystal's relaxation moved far from the starting structure.", "The ground state's Fermi level lies about 0.3 eV below a gap of about 2.9 eV, with 1 hole between them for every 15 atoms.", "The crystal comes out as a metal with its U, which suits insulators: a U favours moments, and an order of charges or orbitals that would open a gap can be missed."]}, "run_times": {"this_property": ["r²SCAN+U+rVV10 single point with band energies, 5 runs (15 atoms, 288 k-points, spin-polarised): from 23 s (bands at 31 k-points) to 6.9 min (bands at 320 k-points) on 16 vCPUs (Intel Xeon), summing to 10 min.", "BoltzTraP2, band interpolation and Boltzmann transport, 3 runs (15 atoms, 4 bands): from 2 s (31 irreducible k-points) to 2 s (156 irreducible k-points) on 4 vCPUs (Intel Xeon), summing to 6 s.", "Together these used 2.7 vCPU-hours."]}}